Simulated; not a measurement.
{"material": "amorphous Zr₆₅Ta₂₉Hf₆ oxide", "family": "optical oxide films and glasses", "design": {"base": "Zr", "second": "Ta", "second_percent": 29, "third": "Hf", "third_percent": 6, "fourth": null, "fourth_percent": 0}, "nominal_atomic_percent": {"Hf": 1.91, "O": 68.2, "Ta": 9.22, "Zr": 20.67}, "method": "One cell of this glass, which learned potentials quenched from the melt and DFT then relaxed. One cell's values scatter about the glass's. Springs kept the hot anions from pairing. So fast a quench leaves more disorder than a real glass has, and the composition may really crystallise or unmix. VASP then calculated the cells in r²SCAN+rVV10 at one k-point, without spin. A cell counts as relaxed if no force is over 0.15 eV/Å. A learned potential proposes how the ions follow a strain or a field, and directions in which it slides are pinned. That can leave one cell's modulus a fifth too high. The moduli are Voigt's averages, an upper bound. Neighbours are counted within 1.32 times the cation's usual distance to its three nearest anions, and their means are over the cations. The mean bond length averages each kind of bond's median. The formation energy is from the elements' crystals and molecules, whose runs had their own cutoff and k-meshes, with no correction. The electrons' responses are plain r²SCAN's. The spectrum is of independent electrons on a finer mesh, with the empty bands raised by HSE06's shift. Tauc's line is fitted where α is 30,000 to 200,000 per cm, and no gap is given where it ends well below the cells' lowest transitions. The index is at 633 nm, from ε∞ in a finite field, with that spectrum's dispersion.", "check_against_measurements": {"summary": "Against measurements on dense films and bulk glasses of oxides and oxynitrides, this method's mean error, and its root-mean-square error in a change, were: density 1% low and 5% (45 cases); Young's modulus 18% low and 21% (29 cases); index 1% high and 3% (34 cases); dielectric constant κ 3% low and 37% (76 cases); Tauc gap 13% low and 23% (31 cases, and 1 with no value). Over amorphous materials of all sorts, they were 1% high and 2% for 50 bond lengths, and 1% high and 13% for 53 coordination numbers. No formation energy or thermal conductivity was compared.", "properties": {"density": {"bar": "met", "least_change_taken_as_resolved": "12%"}, "Young's modulus": {"bar": "missed, with an error in a change of 21% (23% among films), against a bar of 11% and 64% for predicting no change", "least_change_taken_as_resolved": "26%"}, "refractive index": {"bar": "missed, with an error in a change of 4.1% among films, against a bar of 3.5% and 19% for predicting no change", "least_change_taken_as_resolved": "7%"}, "dielectric constant κ": {"bar": "missed, with an error in a change of 37% (45% among films), against a bar of 15% and 90% for predicting no change", "least_change_taken_as_resolved": "57%"}, "Tauc gap": {"bar": "missed, with an error in a change of 23%, against a bar of 9% and 39% for predicting no change", "least_change_taken_as_resolved": "26%"}, "mean bond length": {"bar": "missed, with an error in a change of 2.7% among films, against a bar of 2% and 22% for predicting no change", "least_change_taken_as_resolved": "4%"}, "mean coordination number": {"bar": "missed, with an error in a change of 13% (15% among films), against a bar of 10% and 69% for predicting no change", "least_change_taken_as_resolved": "17%"}}}, "known_limit": "In the comparison with measurements, five of nine films with much La or Zr had a calculated κ of 1.6 to 1.8 times the measured one, though two of LaLuO₃ had a third too little. So a rise in κ that comes from adding either may not be real.", "atoms_in_the_cell": {"Hf": 1, "O": 69, "Ta": 10, "Zr": 21}, "density_g_per_cm3": 6.459, "youngs_modulus_gpa": 127.431, "mean_coordination": 6.438, "mean_bond_length_angstrom": 2.087, "formation_energy_ev_per_atom": -3.459, "static_dielectric_constant": 22.216, "refractive_index": 2.163, "tauc_gap_ev": 4.939, "bulk_modulus_gpa": 116.862, "shear_modulus_gpa": 48.333, "electronic_dielectric_constant": 4.509, "hse06_gap_between_levels_at_gamma_ev": 4.958, "failures": [], "structure_from_the_learned_potential": {"cubic_cell_side_angstrom": 10.892, "positions_angstrom": {"Hf": [[7.211, 4.843, 10.5]], "O": [[8.48, 5.739, 3.292], [5.036, 10.465, 10.07], [1.962, 1.712, 0.752], [7.713, 7.502, 5.188], [3.863, 2.111, 5.615], [8.748, 10.529, 3.276], [3.888, 2.457, 2.214], [9.838, 8.466, 4.266], [4.041, 10.551, 4.437], [0.753, 4.871, 9.266], [1.613, 0.652, 6.073], [4.716, 8.382, 8.406], [8.568, 6.363, 0.073], [10.235, 0.133, 8.771], [10.4, 0.824, 1.426], [6.006, 8.926, 1.33], [7.083, 10.81, 6.284], [6.071, 4.108, 1.188], [6.296, 5.006, 8.49], [7.63, 1.762, 1.664], [1.169, 8.236, 5.722], [8.883, 2.341, 7.542], [10.09, 2.397, 10.444], [8.851, 4.636, 8.793], [8.672, 9.939, 0.622], [3.374, 9.85, 1.686], [5.216, 4.284, 3.5], [9.765, 2.557, 3.436], [6.292, 1.966, 4.1], [1.294, 2.06, 9.012], [7.83, 4.803, 5.914], [3.375, 7.334, 2.122], [3.075, 4.799, 0.49], [9.198, 9.27, 7.003], [2.801, 3.937, 6.893], [7.086, 2.952, 9.641], [0.642, 0.039, 3.809], [2.659, 5.883, 5.436], [5.089, 4.542, 5.975], [6.157, 2.581, 7.329], [3.271, 8.021, 10.451], [0.08, 6.139, 3.551], [0.708, 9.708, 0.557], [5.207, 7.073, 6.095], [7.369, 8.329, 9.674], [2.486, 10.772, 9.789], [6.478, 9.694, 3.839], [4.072, 2.751, 8.776], [9.534, 0.561, 5.748], [5.684, 6.293, 0.103], [7.356, 0.414, 8.841], [4.577, 0.539, 7.671], [10.109, 6.359, 6.44], [0.454, 2.843, 6.686], [3.747, 5.832, 8.443], [1.726, 7.346, 8.212], [0.114, 4.014, 1.587], [10.268, 8.159, 9.357], [9.748, 7.882, 1.597], [5.403, 0.536, 2.073], [1.104, 6.815, 0.621], [1.698, 2.927, 3.916], [1.311, 8.632, 2.889], [5.239, 1.923, 0.04], [5.555, 6.892, 3.212], [2.847, 5.046, 3.022], [3.378, 8.21, 4.574], [2.947, 9.5, 6.928], [8.598, 4.155, 1.009]], "Ta": [[8.819, 0.262, 7.562], [2.082, 8.429, 0.988], [7.672, 3.847, 7.514], [8.976, 8.235, 10.642], [9.471, 2.506, 1.594], [5.881, 1.567, 9.165], [4.58, 4.287, 7.781], [9.419, 6.677, 4.694], [3.749, 9.991, 8.581], [5.793, 2.526, 2.349]], "Zr": [[6.251, 5.953, 4.904], [10.447, 9.775, 2.405], [7.224, 10.529, 1.95], [0.492, 0.729, 10.411], [2.083, 9.94, 4.917], [2.39, 2.048, 7.328], [10.851, 7.925, 7.374], [3.363, 3.938, 4.804], [0.109, 1.772, 4.918], [9.799, 5.759, 1.723], [5.382, 0.82, 5.453], [2.019, 6.822, 3.776], [5.532, 8.21, 10.369], [4.646, 5.542, 1.852], [3.76, 0.709, 0.695], [3.344, 7.411, 6.728], [4.72, 8.912, 3.114], [2.026, 3.46, 1.847], [10.575, 3.334, 8.649], [2.176, 6.013, 9.86], [8.189, 9.593, 5.042]]}}, "structure_relaxed_by_dft": {"cubic_cell_side_angstrom": 10.878, "positions_angstrom": {"Hf": [[7.203, 4.84, 10.475]], "O": [[8.454, 5.731, 3.287], [5.02, 10.465, 10.055], [1.948, 1.711, 0.759], [7.712, 7.491, 5.183], [3.848, 2.11, 5.615], [8.735, 10.523, 3.279], [3.878, 2.456, 2.206], [9.83, 8.446, 4.264], [4.042, 10.539, 4.45], [0.753, 4.854, 9.243], [1.605, 0.651, 6.066], [4.725, 8.369, 8.382], [8.558, 6.362, 0.057], [10.222, 0.142, 8.767], [10.394, 0.825, 1.442], [5.987, 8.92, 1.31], [7.078, 10.797, 6.277], [6.07, 4.102, 1.179], [6.292, 5.026, 8.467], [7.618, 1.757, 1.672], [1.175, 8.217, 5.698], [8.865, 2.336, 7.537], [10.068, 2.391, 10.439], [8.842, 4.622, 8.791], [8.659, 9.942, 0.617], [3.345, 9.853, 1.707], [5.232, 4.263, 3.485], [9.745, 2.566, 3.434], [6.292, 1.947, 4.099], [1.3, 2.057, 9.008], [7.844, 4.817, 5.906], [3.371, 7.325, 2.104], [3.067, 4.797, 0.491], [9.193, 9.259, 6.99], [2.805, 3.937, 6.893], [7.067, 2.96, 9.601], [0.645, 0.046, 3.798], [2.663, 5.875, 5.435], [5.097, 4.53, 5.956], [6.127, 2.578, 7.319], [3.267, 8.057, 10.422], [0.077, 6.124, 3.544], [0.673, 9.677, 0.551], [5.218, 7.064, 6.078], [7.372, 8.332, 9.644], [2.459, 10.753, 9.8], [6.479, 9.65, 3.824], [4.078, 2.753, 8.791], [9.52, 0.569, 5.737], [5.679, 6.284, 0.09], [7.34, 0.414, 8.823], [4.549, 0.538, 7.678], [10.112, 6.34, 6.444], [0.457, 2.841, 6.681], [3.754, 5.831, 8.449], [1.739, 7.337, 8.196], [0.107, 4.004, 1.587], [10.275, 8.156, 9.34], [9.715, 7.872, 1.602], [5.379, 0.522, 2.098], [1.095, 6.806, 0.612], [1.694, 2.938, 3.914], [1.301, 8.608, 2.875], [5.257, 1.909, 0.066], [5.547, 6.878, 3.204], [2.859, 5.039, 3.02], [3.377, 8.196, 4.564], [2.934, 9.494, 6.925], [8.579, 4.156, 1.001]], "Ta": [[8.809, 0.26, 7.544], [2.069, 8.427, 0.987], [7.653, 3.849, 7.509], [8.98, 8.239, 10.629], [9.466, 2.509, 1.581], [5.857, 1.55, 9.158], [4.57, 4.281, 7.773], [9.411, 6.649, 4.698], [3.719, 9.955, 8.592], [5.794, 2.526, 2.347]], "Zr": [[6.265, 5.936, 4.889], [10.428, 9.765, 2.42], [7.21, 10.516, 1.953], [0.49, 0.718, 10.414], [2.081, 9.93, 4.914], [2.381, 2.038, 7.321], [10.852, 7.916, 7.361], [3.366, 3.939, 4.801], [0.107, 1.781, 4.902], [9.776, 5.753, 1.713], [5.375, 0.826, 5.47], [2.017, 6.808, 3.769], [5.538, 8.19, 10.333], [4.652, 5.54, 1.846], [3.753, 0.714, 0.718], [3.368, 7.406, 6.706], [4.714, 8.905, 3.105], [2.026, 3.457, 1.837], [10.556, 3.311, 8.632], [2.164, 6.007, 9.839], [8.178, 9.569, 5.032]]}}, "run_times": ["melt and quench on the learned potential PET-MAD-S 1.6 (with VASP's single points, to correct its pressure), 6 runs (97 to 104 atoms): 7,849 to 9,278 s each on 4 vCPUs (AMD EPYC).", "r²SCAN+rVV10 relaxation in VASP, 6 runs (97 to 104 atoms): 312 to 1,678 s each on 16 vCPUs (AMD EPYC, Intel Xeon).", "r²SCAN response to a field in VASP, 4 runs (97 to 104 atoms): 1,474 to 3,761 s each on 16 vCPUs (AMD EPYC, Intel Xeon).", "r²SCAN+rVV10 force constants in VASP, 4 runs (97 to 104 atoms): 663 to 770 s each on 16 vCPUs (AMD EPYC, Intel Xeon).", "r²SCAN+rVV10 elastic constants in VASP, 6 runs (97 to 104 atoms): 967 to 1,354 s each on 16 vCPUs (AMD EPYC).", "HSE06 levels in VASP, 4 runs (97 to 104 atoms): 345 to 546 s each on 16 vCPUs (AMD EPYC, Intel Xeon).", "r²SCAN optical spectrum in VASP, 4 runs (97 to 104 atoms): 889 to 1,229 s each on 16 vCPUs (AMD EPYC)."]}